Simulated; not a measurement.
{"formula": "La3RhPd2Sn3", "space_group": "P-62m", "property": "optical response and colour of a metal", "method": {"name": "r²SCAN", "program": "dft", "known_error": "In our tests on 21 metals, its reflectance near 633 nm missed the measured one by 4 percentage points in the median, but by 19 to 28 in copper, TiN and AuAl₂, and in an earlier test by 38 in VN."}, "notes": ["The spectrum is that of independent particles, without local fields or spin–orbit coupling. The free electrons' damping isn't calculated, but taken as 0.1 eV. The transitions between bands are smeared by 0.1 eV, and their lifetimes, which would smooth peaks and dips, are left out.", "A reflectance is a flat surface's at normal incidence, and the colour is that of its mirror reflection in daylight. They and ε are means over polarisations. The film is free-standing and has that mean ε, and the sunlight is AM1.5G. The sphere is far smaller than the wavelength, and a value for a range is a mean over photon energy. The dip is the lowest clear local minimum from 390 to 750 nm, and its place is only rough.", "r²SCAN misplaces the f levels of La, so the transitions from or to them are unreliable.", "The lowest plasmon is taken as the first energy at which ε₁ rises through zero with an ε₂ under 2, or under 5 if that zero is sharp. The strongest peak of energy loss can lie far higher. Over 8 eV ε₁ often grazes zero, so the plasmon can be many eV wide, and another zero could have counted. Its energy hasn't been tested against measurement."], "values": {"unscreened_plasma_energy_of_free_electrons_eV": 2.63, "least_unscreened_plasma_energy_over_polarisations_eV": 2.25, "polarisation_of_plasmon_and_onset": "along c", "lowest_plasmon_eV": 13.07, "interband_onset_eV": null, "reflectance_percent": {"450 nm": 49, "550 nm": 49, "633 nm": 51, "650 nm": 52}, "permittivity_at_633_nm": {"ε1": 4.1, "ε2": 20}, "dip_in_reflectance": {"wavelength_nm": 410, "reflectance_percent": 44}, "interband_ε2": {"0.5 eV": 17, "0.75 eV": 12, "1 eV": 26, "1.25 eV": 20, "1.5 eV": 28, "2 eV": 19, "3 eV": 14, "5 eV": 8.4}, "colour_CIELAB": {"L*": 75, "a*": 1, "b*": 1, "C*": 2}, "sunlight_absorbed_by_an_opaque_piece_percent": 50, "daylight_through_a_10_nm_film_percent": 24, "width_of_hyperbolic_range_eV": 0.0, "absorption_of_a_small_sphere_in_water_um2_per_um3": {"400 to 700 nm": 13, "700 to 1350 nm": 3.7}, "mean_interband_ε2_from_800_to_2500_nm": 20}, "structure": {"cell": {"a": 7.663, "c": 4.194}, "sites": [["La", "3f", 0.413, 0, 0], ["Rh", "1a", 0, 0, 0], ["Pd", "2d", "1/3", "2/3", 0.5], ["Sn", "3g", 0.7567, 0, 0.5]], "relaxed_in": "r²SCAN", "starting_structure": "a calculated one from the Open Quantum Materials Database"}, "ground_state": {"method": "r²SCAN", "program": "dft", "energy_above_hull_meV_per_atom": 0, "magnetic_order": "none"}, "notes_on_the_results": {"notes": ["The free electrons' plasma energy is 2.63 eV (2.3 across c and 3.2 along c). The plasmon is given for light polarised along c, where the crystal conducts best. That polarisation's ε₁ first rises through zero at 0.59 eV, but with an ε₂ of 7.9 that is too damped to count as a plasmon. The lowest zero that is sharp, or has little loss, is the plasmon at 13.07 eV.", "Up to 8 eV, the mean ε₂ of the transitions between bands has a local peak of 29 at 1.6 eV. For light polarised along c, the ε₂ of the transitions between bands is already over 1 at 0.3 eV, the lowest energy that is looked at, so no onset is given. A clear window, in which it stays under 1 just above the plasmon, is looked for only where the plasmon lies under 5 eV.", "The absorption of a small sphere of it in water has no strong, clear peak between 0.5 and 5 eV, but rises to 61 μm² per μm³ by 5 eV. The sphere's plasmon needs ε₁ near −3.5 and a small ε₂.", "From 3.69 eV to 4.00 eV, ε₁ is negative for one polarisation and positive for another, and that is the widest of several such stretches. But to count as hyperbolic it has to be larger in size than ε₂ in both, and no such range is 0.05 eV wide. Within that stretch it comes nearest at 3.84 eV, where ε is 1.0 + 13i across c and −1.6 + 15i along c."]}, "run_times": {"this_property": ["r²SCAN single point with independent-particle optics (9 atoms, 396 k-points, 177 bands, k·p interpolation between the k-points): 2.7 min on 4 vCPUs (AMD EPYC)."]}}